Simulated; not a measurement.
{"formula": "Rb5ScO4", "space_group": "Pmmn", "property": "Bader charges", "method": {"name": "r²SCAN, with Bader's analysis of the density", "program": "our DFT code", "known_error": "In our tests on over 100 crystals, our DFT code's and VASP's mean charges of an element differed by 0.01 e in the median, and by about 0.3 e at most, in perchlorates, where our DFT code's match a calculation with all the electrons."}, "notes": ["A Bader charge is not an oxidation state: in a salt it's usually smaller, and in an alloy it also counts how the atoms share the space.", "Our own script averages the atoms' charges, and gives any maximum of the density on a bond between two like atoms of a non-metal or metalloid to those atoms.", "The remaining notes are on the crystal's structure and ground state.", "The gap in r²SCAN is typically 20 to 30% too narrow, by our tests."], "values": {"mean_charges_e": {"Rb": 0.79, "Sc": 1.94, "O": -1.48}, "mean_basin_volumes_Å3": {"Rb": 26.9, "Sc": 10.7, "O": 21.3}}, "structure": {"origin_choice": 2, "cell": {"a": 8.164, "b": 8.825, "c": 6.555}, "sites": [["Rb", "2a", 0.25, 0.25, 0.1495], ["Rb", "8g", 0.0159, 0.5603, 0.2621], ["Sc", "2b", 0.25, 0.75, 0.7872], ["O", "4e", 0.25, 0.5566, 0.9528], ["O", "4f", 0.5406, 0.25, 0.375]], "relaxed_in": "r²SCAN", "starting_structure": "a calculated one from the Alexandria database"}, "ground_state": {"method": "r²SCAN", "program": "our DFT code", "energy_above_hull_meV_per_atom": 28, "magnetic_order": "none"}, "notes_on_the_results": {"notes": ["The basins leave out 2% of the cell, where the density is under 0.001 electrons per bohr³.", "The remaining notes are on the crystal's structure and ground state.", "The crystal lies 28 meV per atom above another structure of this formula, one built by analogy with a form of Rb₅GaO₄, in space group Pbca."]}, "run_times": {"this_property": ["Our DFT code, r²SCAN single point with Bader charges (20 atoms, 90 k-points): 51 s on 4 vCPUs (Intel Xeon)."]}}